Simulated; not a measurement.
{"formula": "HoTi2Ga4", "space_group": "I4/mmm", "property": "orbital make-up of the electronic states", "method": {"name": "r²SCAN, with Löwdin's projections of the states", "program": "our DFT code", "known_error": "In our tests on 61 crystals, our DFT code and VASP agreed within 0.05 eV on a centre and 1 point on a share nine times in ten, but another choice of orbitals often changes a share by 10 to 60% of itself, and typically moves a centre by 0.1 eV, or by 0.3 for an early metal's d and 0.7 for a metal's p."}, "notes": ["Our DFT code projects the states on free atoms' orbitals, made orthogonal by Löwdin's method, and our own script averages over energy, so counts and shares are approximate.", "A shell's centre is the mean energy of the middle 80% of its filled states, over all its element's atoms, and its marks are the means around their 10% and 90% points. Its count includes its share of the bonds, so a formally empty shell has one too.", "Energies are from the Fermi level, and states are counted down to −17 eV. A shell may have gaps between its marks, so its centre is a mean and needn't be a level. Weight in a distant band can pull a mark far out, and the centre too.", "Densities of states are of both spins, and are converged to about 5%, except beside narrow peaks and in dips. Those at the Fermi level are averaged over about 0.1 eV, so beside a steep edge they take in its tail.", "The rest of the states lies in shells that aren't named, such as most elements' outer s, or in no orbital, as between the atoms. Most metals' empty p shells aren't projected on, so their neighbours' counts and shares take in part of that weight.", "The d shell of Ho is wide enough to take in part of the neighbours' states, so its weight in the filled states and at the Fermi level can be too high.", "The remaining notes are on the crystal's structure and ground state.", "Ho is calculated as trivalent, with its 4f electrons held in the core, so their moment and levels are left out. Its PAW file is pslibrary's, regenerated with an added f projector that was set by agreement with VASP.", "r²SCAN can give a metal moments that are too large, or that the real one lacks, and can choose the wrong order."], "structure": {"cell": {"a": 6.659, "c": 5.534}, "sites": [["Ho", "2a", 0, 0, 0], ["Ti", "4d", 0, 0.5, 0.25], ["Ga", "8h", 0.3053, 0.3053, 0]], "relaxed_in": "r²SCAN", "starting_structure": "a calculated one from the Materials Project"}, "values": {"filled_shells": {"Ho 5d": {"electrons_per_atom": 2.2, "centre_eV": -2.33, "lower_mark_eV": -7.1, "upper_mark_eV": -0.3}, "Ti 3d": {"electrons_per_atom": 2.9, "centre_eV": -1.51, "lower_mark_eV": -4.5, "upper_mark_eV": -0.3}, "Ga 4s": {"electrons_per_atom": 1.1, "centre_eV": -6.8, "lower_mark_eV": -9.5, "upper_mark_eV": -3.0}, "Ga 4p": {"electrons_per_atom": 2.3, "centre_eV": -3.07, "lower_mark_eV": -7.5, "upper_mark_eV": -0.9}}, "states_at_the_fermi_level_per_eV_per_atom": 0.51, "mean_states_per_eV_per_atom_in_ranges_from_the_fermi_level": {"−1.5 to 0 eV": 0.62, "−0.3 to 0 eV": 0.57, "0 to 0.3 eV": 0.45, "0 to 1.5 eV": 0.53}, "shares_at_the_fermi_level_percent": {"Ti 3d": 60, "Ga 4p": 22, "Ho 5d": 12, "Ga 4s": 2, "the rest": 4}, "states_at_the_fermi_level_per_eV_per_atom_of_its_element": {"Ho 5d": 0.44, "Ti 3d": 1.06, "Ga 4s": 0.018, "Ga 4p": 0.19}}, "ground_state": {"method": "r²SCAN", "program": "our DFT code", "energy_above_hull_meV_per_atom": 13, "magnetic_order_without_4f_moments": "antiferromagnetic"}, "notes_on_the_results": {"notes": ["Within 1.5 eV of the Fermi level the density of states, per eV and atom and averaged over about 0.1 eV, is highest (0.78) at −0.35 eV. Within 1.5 eV of the Fermi level it is lowest (0.42) at +0.25 eV."]}, "run_times": {"this_property": ["Our DFT code, r²SCAN single point with density of states (14 atoms, 252 k-points, 1,200-point k-mesh for the density of states, spin-polarised): 88 s on 16 vCPUs (AMD EPYC)."]}}